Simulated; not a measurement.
{"formula": "Ca2PuIr2", "space_group": "Immm", "property": "electric field gradients and quadrupole couplings", "method": {"name": "r²SCAN", "program": "dft", "known_error": "These runs use the DFT code's usual PAW data, as the ground state did."}, "notes": ["The gradients are for atoms at rest. Vzz is the tensor's principal value of largest size. A coupling is the size of eQVzz/h, for the isotope's tabulated quadrupole moment Q (Stone, IAEA, INDC(NDS)-0833, 2021).", "Spin–orbit coupling is left out, which can move the gradients at and beside Pu and Ir. In our tests it moved some heavy elements' by next to nothing, and Bi's in Bi₂Se₃ by over half.", "The gradients are those of the magnetic state, whose order, uneven filling of the orbitals or slight distortion can give a site a gradient or an asymmetry that the structure's symmetry forbids. Where it makes a site's atoms differ, the largest is given. An NQR line leaves out the hyperfine field of that order, which would split it.", "The remaining notes are on the crystal's structure and ground state.", "A partly filled 5f shell has several states in r²SCAN, and a calculation can end in one that is up to 0.1 eV per atom above the lowest, with another gap and another ranking of the magnetic orders. In our tests, r²SCAN's volumes for metals with moments on plutonium ran from 6% too small to 10% too large.", "The ground state's moments on plutonium are the spins alone, without the orbital moments that spin–orbit coupling brings. The real moments on plutonium, and their order, may be quite different, and in many such metals they vanish.", "DFT can miss strong correlation in the 5f bands of plutonium, so the real states at the Fermi level may be quite different.", "r²SCAN can give a metal moments that are too large, or that the real one lacks, and can choose the wrong order."], "caution": "Some of these results are doubtful; see the notes after them.", "values": {"sites": {"Ca": {"Vzz_1e21_V_per_m2": 1.88, "asymmetry": 0.39, "isotope": "43Ca", "quadrupole_coupling_size_MHz": 1.85, "highest_NQR_line_MHz": 0.39}, "Pu": {"Vzz_1e21_V_per_m2": null}, "Ir": {"Vzz_1e21_V_per_m2": 20.4, "asymmetry": 0.32, "Vzz_axis": "along a", "isotope": "191Ir", "quadrupole_coupling_size_MHz": 403, "highest_NQR_line_MHz": 205}}}, "structure": {"cell": {"a": 4.26, "b": 5.856, "c": 9.343}, "sites": [["Ca", "4i", 0, 0, 0.3004], ["Pu", "2b", 0, 0.5, 0.5], ["Ir", "4g", 0, 0.2787, 0]], "relaxed_in": "r²SCAN", "starting_structure": "a calculated one from the Alexandria database"}, "ground_state": {"method": "r²SCAN", "program": "dft", "energy_above_hull_meV_per_atom": 0, "magnetic_order": "antiferromagnetic"}, "notes_on_the_results": {"notes": ["In 10²¹ V/m², Vzz comes out as −12.9 (asymmetry 0.54) at Pu. That isn't given as a value, since the f shell may be partly filled, and this calculation can't be relied on for which of its orbitals are filled.", "By Löwdin's projections in the DFT code, Ir's d orbitals hold 8.01 electrons, and dxy + dx²−y² − (dxz + dyz)/2 − dz² is −0.05, with z along the axis of Vzz. These counts move charge from anions to cations, so they compare only between sites with like neighbours, and to about 0.03 electron. A positive imbalance makes Vzz more positive, but uneven p orbitals, which aren't counted, often outweigh it.", "The gradient at Ir is less sure than the known error says.", "At Ca, a coarser mesh of k-points may change the gradient by up to a quarter, or by 0.04 × 10²¹ V/m² where it is small."]}, "run_times": {"this_property": ["r²SCAN single point with electric field gradients (10 atoms, 1,680 k-points, spin-polarised): 2.1 min on 16 vCPUs (Intel Xeon).", "r²SCAN single point with electric field gradients on a coarser k-mesh as a check (10 atoms, 770 k-points, spin-polarised): 41 s on 16 vCPUs (Intel Xeon).", "r²SCAN single point (10 atoms, 384 k-points, spin-polarised): 51 s on 16 vCPUs (Intel Xeon).", "Together these used 58 vCPU-minutes."]}}